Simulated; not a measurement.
{"formula": "Sc4Te5Se", "space_group": "C2/m", "property": "surface energy and work function", "of": {"face": "(1 0 0)", "termination": "ScTe2, with Sc2TeSe at 2.85 Å beneath it as cut"}, "method": {"name": "r²SCAN+rVV10 on a slab", "program": "dft", "known_error": "In our r²SCAN tests, work functions were 0.2 eV too low on average and up to 0.7 (37 faces of 16 crystals), and five elements' mean surface energies within 21% of measurement; compounds' are untested."}, "notes": ["The surface stress is rough: in our test on one face of a metal, it went from 0.8 to 1.9 N/m with the mesh and the thickness.", "The cut breaks 6.1 Sc–Te (2.91 Å) bonds per nm², for the two new faces together.", "The slab is bare and stoichiometric. A learned potential (PET-OMat) chose its cut and starting positions, from which r²SCAN+rVV10 relaxed it. A reconstruction may have been missed, and no other thickness was tried.", "The values leave out spin–orbit coupling."], "caution": "Some of these results are doubtful; see the notes after them.", "values": {"surface_energy_J_per_m2": 0.4, "work_function_eV": 5.0, "tensile_surface_stress_averaged_over_directions_N_per_m": 0.0, "outer_atoms_move_out_from_slab_middle_A": {"Te": 0.06, "Sc": -0.24}}, "structure": {"cell": {"a": 17.683, "b": 4.023, "c": 8.208, "beta": 102.94}, "sites": [["Sc", "4i", 0.1662, 0, 0.5882], ["Sc", "4i", 0.4974, 0, 0.2512], ["Te", "2a", 0, 0, 0], ["Te", "4i", 0.335, 0, 0.6698], ["Te", "4i", 0.3349, 0, 0.1662], ["Se", "2c", 0, 0, 0.5]], "relaxed_in": "r²SCAN+rVV10", "starting_structure": "a calculated one from the Alexandria database", "slab": {"atoms": 20, "thickness_A": 17.2, "surface_cell": {"a": 4.02, "b": 8.21, "gamma": 90.0}}}, "ground_state": {"method": "r²SCAN+rVV10", "program": "dft", "energy_above_hull_meV_per_atom": 90, "magnetic_order": "none"}, "notes_on_the_results": {"notes": ["The atoms of so soft a crystal can stay where the learned potential left them, with forces under the limit, so the outer atoms' moves are unsure."]}, "run_times": {"this_property": ["The learned potential PET-OMat, first guess at the structure, which DFT may not use (10 atoms): 10 s on 4 vCPUs (AMD EPYC).", "The learned potential PET-OMat, screening and relaxations of candidate slabs, 3 runs (at most 112 atoms): from 63 s (1 face) to 5.3 min (17 faces) on 16 vCPUs (AMD EPYC), summing to 7.7 min.", "r²SCAN+rVV10 relaxation in a fixed cell (20 atoms, 45 k-points, cell with vacuum, 4 steps): 60 s on 4 vCPUs (AMD EPYC 9R45).", "r²SCAN+rVV10 relaxation in a fixed cell (40 atoms, 20 k-points, cell with vacuum, 4 steps): 71 s on 16 vCPUs (AMD EPYC).", "r²SCAN+rVV10 relaxation in a fixed cell (40 atoms, 20 k-points, cell with vacuum, 4 steps): 5 s on one H100 GPU.", "r²SCAN+rVV10 single point, 2 runs: 2.7 min (10 atoms, 784 k-points) and 3.6 min (20 atoms, 98 k-points, cell with vacuum) on 4 vCPUs (Intel Xeon).", "r²SCAN+rVV10 single point, 3 runs: from 47 s (20 atoms, 350 k-points) to 85 s (40 atoms, 35 k-points, cell with vacuum) on 16 vCPUs (AMD EPYC), summing to 3.6 min.", "r²SCAN+rVV10 single point (20 atoms, 378 k-points): 6 s on one H100 GPU.", "Together these used 3.8 vCPU-hours and 11 s of an H100.", "These runs were for 3 cuts of its faces together."]}}